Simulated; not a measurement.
{"formula": "Fe2TeSe", "space_group": "P4mm", "property": "magnetocrystalline anisotropy and orbital moments", "method": {"name": "r²SCAN with spin–orbit coupling, by second variation with a local stand-in for r²SCAN's exchange–correlation kernel in the spins' response", "program": "dft", "known_error": "On insulators with first-row d³ or high-spin d⁵ ions in our tests, it missed the measured anisotropy by up to 0.35 meV per magnetic atom."}, "notes": ["These values belong to the calculated collinear order, which may well not be the real one, and another order would have others.", "None of the insulators with first-row d³ or high-spin d⁵ ions that we set against measurement had a measured anisotropy over 0.3 meV per magnetic atom. Where the calculated one was larger, PBE and r²SCAN have differed by as much as a factor of two or three.", "The finest k-mesh has 2,916 points, with 198 empty bands and a smearing of 0.1 eV.", "An element's sites are numbered as they come in the structure.", "The remaining notes are on the crystal's structure and ground state.", "In square sheets of Fe in tetrahedra, r²SCAN gives moments that are too large, and often a gap. Real crystals with such sheets are mostly metals, with smaller moments or, as in FeSe and LiFeAs, no magnetic order.", "r²SCAN+rVV10 can choose the wrong magnetic order, or give one to a crystal that really has none."], "caution": "Some of these results are doubtful; see the notes after them.", "values": {"anisotropy_constant_MJ_per_m3": null}, "structure": {"cell": {"a": 5.469, "c": 6.096}, "sites": [["Fe", "4d", 0.2671, 0.2671, 0.6122], ["Te", "1a", 0, 0, 0.3409], ["Te", "1b", 0.5, 0.5, 0.2918], ["Se", "2c", 0.5, 0, 0.8534]], "relaxed_in": "r²SCAN+rVV10", "starting_structure": "a calculated one from the Alexandria database"}, "ground_state": {"method": "r²SCAN+rVV10", "program": "dft", "energy_above_hull_meV_per_atom": 0, "magnetic_order": "antiferromagnetic"}, "notes_on_the_results": {"notes": ["None of the figures below is given as a value, since r²SCAN gives its sheets of Fe a gap and moments that are probably false, and with those it orders FeTe at ten times its measured temperature.", "Spin–orbit coupling is added to the collinear state by second variation. In r²SCAN the spin moments within atomic spheres are Fe ±3.08, Te2 ±0.15 μB. Without spin–orbit coupling, and on a rough k-mesh, the gap is about 0.1 eV.", "The spins lie in the plane at right angles to c. Along c they cost 0.84 meV per magnetic atom more, so K = −2.96 MJ/m³, to within about 0.33 from the k-points and their smearing.", "In meV per magnetic atom, the energy along a less that along c is made of −0.84 from spin–orbit coupling in second variation and +0.00 from the dipolar fields of every atom's moment, an anion's too (without a sample's shape). Half the change in each element's spin–orbit energy is Fe −0.03, Te −0.73, Se −0.07. That splits what two elements cause together equally between them, and would add up to the first part if second order were exact.", "Orbital moments within atomic spheres, in second variation, with the spins along c and then along a, and positive where parallel to the atom's spin: Fe 0.068 and 0.076; Te2 −0.006 and −0.007 μB.", "In the calculated order, spins are parallel out to 2.55 Å, and opposed in all of the Fe–Fe pairs at 2.92 Å and in none at 3.60 Å. The real crystal's pattern can be another.", "The remaining notes are on the crystal's structure and ground state.", "The crystal's relaxation began in space group P4mm with 4 atoms in the primitive cell, and didn't keep that symmetry."]}, "run_times": {"this_property": ["r²SCAN single point with force-theorem magnetic anisotropy, 3 runs (16 atoms, 108 k-points, spin-polarised): from 2.3 min to 11 min (2,916-point k-mesh for the non-self-consistent bands) on 16 vCPUs, summing to 19 min.", "pymatgen, Ewald sums of magnetic dipoles: 1 s on 4 vCPUs (AMD EPYC).", "Together these used 5.1 vCPU-hours."]}}